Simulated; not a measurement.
{"formula": "Ba4AgZn3", "space_group": "Pmm2", "property": "plasma frequency and Fermi velocity", "method": {"name": "r²SCAN", "program": "The DFT code and BoltzTraP2 26.3.1", "known_error": "In our tests on 28 metals, its plasma frequencies missed the measured ones by 13% in the median and were mostly too high, most of all in the magnets Fe and FeSn, at 1.7 and 2.6 times the measured."}, "notes": ["BoltzTraP2 interpolated the bands from 860 irreducible k-points. The sums over the Fermi surface are at 300 K, without spin–orbit coupling. The plasma frequency is Drude's, unscreened. All electrons are taken to have one mean free path λ, which isn't calculated. Correlations that make electrons heavier are left out."], "values": {"plasma_frequency_eV": 2.68, "rms_fermi_velocity_1e5_m_per_s": 3.23, "resistivity_times_mean_free_path_1e-16_ohm_m2": 24.1, "lowest_plasma_frequency_eV": 1.81, "highest_plasma_frequency_eV": 3.14, "resistivity_times_mean_free_path_along_best_axis_1e-16_ohm_m2": 19.0, "resistivity_times_mean_free_path_along_worst_axis_1e-16_ohm_m2": 44.7}, "structure": {"cell": {"a": 5.115, "b": 4.745, "c": 11.698}, "sites": [["Ba", "1a", 0, 0, 0], ["Ba", "1b", 0, 0.5, 0.287], ["Ba", "1c", 0.5, 0, 0.4949], ["Ba", "1d", 0.5, 0.5, 0.7912], ["Ag", "1a", 0, 0, 0.6966], ["Zn", "1b", 0, 0.5, 0.5898], ["Zn", "1c", 0.5, 0, 0.1877], ["Zn", "1d", 0.5, 0.5, 0.0975]], "relaxed_in": "r²SCAN", "starting_structure": "a calculated one from the Alexandria database"}, "ground_state": {"method": "r²SCAN", "program": "dft", "energy_above_hull_meV_per_atom": 21, "magnetic_order": "none"}, "notes_on_the_results": {"notes": ["The plasma frequency is 3.14 eV along b, 2.90 along a and 1.81 along c, with a root mean square of 2.68. On their own k-mesh, these sums have 0.93 states per eV and atom at the Fermi level.", "The resistivity times λ is 19.0 × 10⁻¹⁶ Ω m² along b, 20.2 along a and 44.7 along c, with a harmonic mean of 24.1."]}, "run_times": {"this_property": ["r²SCAN single point with band energies (8 atoms, 168 k-points, bands at 56 k-points): 30 s on 4 vCPUs (AMD EPYC).", "r²SCAN single point with band energies, 6 runs (8 atoms, 168 k-points): from 14 s (bands at 140 k-points) to 37 s (bands at 860 k-points) on 16 vCPUs (AMD EPYC), summing to 2.4 min.", "BoltzTraP2, band interpolation and Boltzmann transport, 4 runs (8 atoms, 7 bands): from 2 s (56 irreducible k-points) to 5 s (860 irreducible k-points) on 4 vCPUs (Intel Xeon), summing to 13 s.", "Together these used 42 vCPU-minutes."]}}